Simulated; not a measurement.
{"title": "Later ligand exchange, on hydroxylated monoclinic HfO₂(-111), with 2.3 terminal OH and 2.3 bridging OH per nm²: first Hf(OtBu)₄ binds at O–H and loses OtBu as tBuOH; and in this step the grafted group loses OtBu as tBuOH to another O–H", "sort": "later ligand exchange", "process": "Steps of this sort occur in a precursor's half-cycle of atomic layer deposition. These molecules and this surface are one of many combinations that were calculated for comparison, and need not be a working process.", "equation": "O–H* + O–Hf(OtBu)₃* → (O)₂Hf(OtBu)₂* + tBuOH", "notation": "A star marks what is bound to the surface. The atoms before a grafted atom count the surface's hydrogens that its ligands have taken, and it may be bonded to more. OtBu is tert-butoxo.", "surface": "hydroxylated monoclinic HfO₂(-111), with 2.3 terminal OH and 2.3 bridging OH per nm², carrying the product of O–H* + Hf(OtBu)₄ → O–Hf(OtBu)₃* + tBuOH. Its Hf atom is bonded to two O of the face's own", "molecules": ["Hf(OtBu)₄, tetrakis(tert-butoxo)hafnium", "tBuOH, tert-butanol"], "series": [{"series": "on several surfaces: first Hf(OtBu)₄ binds at X–H and loses OtBu as tBuOH; and in this step the grafted group loses OtBu as tBuOH to another X–H", "what_changes": "the surface", "here": "hydroxylated monoclinic HfO₂(-111), with 2.3 terminal OH and 2.3 bridging OH per nm²"}, {"series": "on hydroxylated monoclinic HfO₂(-111), with 2.3 terminal OH and 2.3 bridging OH per nm²: first HfL₄ binds at O–H and loses L as HL; and in this step the grafted group loses L as HL to another O–H", "what_changes": "the ligand L", "here": "OtBu"}, {"series": "on hydroxylated monoclinic HfO₂(-111), with 2.3 terminal OH and 2.3 bridging OH per nm²: Hf(OtBu)₄ loses one OtBu after another, the first as it arrives from the gas", "what_changes": "the number of ligands already lost", "here": 1}], "method": {"slab": "The slab was cut from the bulk crystal, with 3 trilayers, of which the lowest is held. Water was split on it, at places that were sought with the learned potential PET-MAD and ranked in r²SCAN+rVV10. Its back has the same ending, which is held too. The cell has r²SCAN+rVV10's own lattice constants. A terminal OH can lean over to bridge two Hf at almost no change of energy, so an adsorbate can move it. On the like face of ZrO₂ every OH is bridging. For this record DFT relaxed all but the 45 held atoms of the slab's 168 (Hf₃₇C₁₂H₃₈O₈₁), in a periodic cell of 11.87 by 12.09 Å at 114° (1.31 nm²) that is 30 Å high.", "dft": "Plane-wave PAW DFT in our DFT code, with a cutoff of 540 eV (around which the plane waves fade out), the Γ point alone, Gaussian smearing of 0.01 eV and a dipole correction. Each gas is one molecule in a box, at the same cutoff. Structures were converged on r²SCAN+rVV10's own forces, to 0.03 eV/Å unless a doubt says otherwise, by our optimiser, in which a learned potential only chooses the next point. Each energy is then a single point with a search for lower electronic states, magnetic ones included. The values in HSE06-D3(BJ), rev-vdW-DF2, RPBE and ωB97M-V are such single points on r²SCAN+rVV10's structures, and not those methods' own minima or saddles. RPBE has no dispersion term, so can put a state that dispersion binds, as it does a large adsorbed molecule, far too high.", "search": "Paths were searched with the potential PET-MAD (PET-MAD-S 1.6, learned from r²SCAN without spin), with D3(BJ) added. From 24 choices of reacting atoms it relaxed 200 poses with the bonds half made, tried to climb from 32 of them to saddles, and drove the bonds from 20 other starts, and found 18 paths, repeats included. The choices were of these sorts: at an OH bonded to two Hf, with that group's own hydrogen; at an O atom bonded to three Hf, with the proton of a neighbour, an OH bonded to two Hf; with the proton of an OH bonded to two Hf, the Hf keeping the bonds that it has. A second learned potential made 191 further searches for saddles. The path that is given began as the second potential's proposal. 3 of the lowest paths were then tried in DFT. The record gives one that runs downhill from the gas if there is one, and otherwise the lowest, preferring those without side reactions. Each saddle has a negative curvature in DFT, and was followed down on both sides. A lower path, or another reaction altogether, may exist.", "zero_point_terms": "They are harmonic, from the vibrations of 11 atoms at and around the reacting bonds, with all the others held. Each is for r²SCAN+rVV10's own states, and needn't suit a method whose value is between others. None is given for a value whose free molecule isn't wholly among those atoms."}, "known_errors": ["This sort of step missed our check against measurements. Against 4 measured apparent activation energies, of silanes with silica's OH and of water with Al–CH₃, with zero-point terms added, r²SCAN+rVV10 was off by 0.27 eV on average (31% of their mean size), and too low in 2. On the same structures the error was 0.26 eV (30%) in HSE06-D3(BJ), 0.28 eV (33%) in rev-vdW-DF2, 0.48 eV (56%) in RPBE. Of 5 differences over 0.3 eV between those cases, r²SCAN+rVV10 had the right sign in 3, and was off by 0.45 eV (55%) on average. One reference was measured in supercritical CO₂, and one is our slope through two measured rates. No barrier of a metal precursor, or on a nitride, was checked. As a rough test of energies, one molecule's ligand exchanges in r²SCAN+rVV10 released this share of a whole cycle's measured heat, which includes the film's condensation: 72% for Al₂O₃.", "In 97 random steps of this kind, searched with one potential, a second search with twice the tries found a path more than 0.1 eV lower, or one with no barrier, in 16, where barriers averaged 0.9 eV. Three slower ones hadn't ended, and neither search can find a mechanism that wasn't among its routes.", "On our structures, mostly of non-metals, VASP's single points repeated 133 of r²SCAN+rVV10's barriers to 0.008 eV on average (1% of their mean size), and 159 reaction energies to 0.012 eV (1%). A finer k-mesh moved such values by under 0.01 eV on average (under 1%), and by 0.17 eV at most.", "Energies are electronic ones, extrapolated to no smearing, with no zero-point, thermal or entropy terms and no spin–orbit coupling. They hold for this slab and coverage, and the slab's size wasn't varied for this case."], "doubts": ["Some of these results are doubtful; see the notes after them."], "reacting_bonds": {"site_and_mechanism": "at an OH bonded to two Hf, with that group's own hydrogen", "bonds_to_form": ["H119–O145", "Hf126–O116"], "bonds_to_break": ["O116–H119"], "bonds_free_to_break_or_stay": ["Hf107–O145", "Hf126–O145"]}, "outcome": "One saddle was found on the path. The path's largest rise is from the surface before the step to the products apart.", "values": [{"quantity": "barrier", "definition": "The energy of the saddle less that of the surface before the step. The path itself starts 0.79 eV above the latter, and no barrier between those two was calculated.", "eV": {"r²SCAN+rVV10": 1.48, "HSE06-D3(BJ)": 1.5, "rev-vdW-DF2": 1.43, "RPBE": 1.21, "ωB97M-V": 1.5}, "agreement": "The slab's 4 methods with dispersion span 0.07 eV, or 5% of r²SCAN+rVV10's value.", "zero_point_term_to_add_eV": {"r²SCAN+rVV10": -0.01}}, {"quantity": "reverse barrier", "definition": "The energy of the saddle less that of the path's end.", "eV": {"r²SCAN+rVV10": 0.23, "HSE06-D3(BJ)": 0.23, "rev-vdW-DF2": 0.21, "RPBE": 0.09, "ωB97M-V": 0.25}, "agreement": "The slab's 4 methods with dispersion span 0.04 eV, or 17% of r²SCAN+rVV10's value.", "zero_point_term_to_add_eV": {"r²SCAN+rVV10": -0.02}}, {"quantity": "largest rise", "definition": "Each method's own largest rise from one state to a later one, between the reactants and the products, among the states that it calculated. In r²SCAN+rVV10 it's from the surface before the step to the products apart.", "eV": {"r²SCAN+rVV10": 2.16, "HSE06-D3(BJ)": 2.19, "rev-vdW-DF2": 1.92, "RPBE": 1.21, "ωB97M-V": 2.27}, "agreement": "The slab's 4 methods with dispersion span 0.35 eV, or 16% of r²SCAN+rVV10's value."}, {"quantity": "reaction energy", "definition": "The energy of the products apart less that of the surface before the step. It's negative where the step releases energy. The surface after was relaxed from this path's end, and may not be in its lowest form.", "eV": {"r²SCAN+rVV10": 2.16, "HSE06-D3(BJ)": 2.19, "rev-vdW-DF2": 1.92, "RPBE": 0.57, "ωB97M-V": 2.27}, "agreement": "The slab's 4 methods with dispersion agree on the sign, and span 0.35 eV, or 16% of r²SCAN+rVV10's value. RPBE, without dispersion, has the same sign as r²SCAN+rVV10."}, {"quantity": "reaction energy to the lowest product found", "definition": "The same equation's energy, to the lowest product of a separate search over sites and conformers, which a learned potential proposed and DFT relaxed. No path to that product was calculated. This case's series take this value. Its route or site, before it relaxed: at an O atom bonded to three Hf, with the proton of a neighbour, an OH bonded to two Hf. In it Hf107 is bonded to O83, O96, O109, O116, O85 and O114; O112 is bonded to Hf92, Hf126, Hf100 and Hf106; O115 is bonded to Hf126, Hf92 and Hf108; Hf126 is bonded to O121, O159, O115, O131 and O112.", "eV": {"r²SCAN+rVV10": 1.92, "HSE06-D3(BJ)": 1.92, "rev-vdW-DF2": 1.62, "RPBE": 0.29, "ωB97M-V": 1.99}, "agreement": "The slab's 4 methods with dispersion agree on the sign, and span 0.37 eV, or 19% of r²SCAN+rVV10's value. RPBE, without dispersion, has the same sign as r²SCAN+rVV10."}, {"quantity": "reaction energy before anything leaves", "definition": "The energy of the path's end less that of the surface before the step.", "eV": {"r²SCAN+rVV10": 1.25, "HSE06-D3(BJ)": 1.26, "rev-vdW-DF2": 1.22, "RPBE": 1.12, "ωB97M-V": 1.25}, "agreement": "The slab's 4 methods with dispersion agree on the sign, and span 0.04 eV, or 3% of r²SCAN+rVV10's value. RPBE, without dispersion, has the same sign as r²SCAN+rVV10.", "zero_point_term_to_add_eV": {"r²SCAN+rVV10": 0.0}}, {"quantity": "desorption energy of what leaves", "definition": "The energy of the products apart less that of the path's end. It includes the surface's relaxation afterwards, and no barrier to it was searched for.", "eV": {"r²SCAN+rVV10": 0.91, "HSE06-D3(BJ)": 0.93, "rev-vdW-DF2": 0.7, "RPBE": -0.55, "ωB97M-V": 1.02}, "agreement": "The slab's 4 methods with dispersion agree on the sign, and span 0.32 eV, or 35% of r²SCAN+rVV10's value. RPBE, without dispersion, has the opposite sign to r²SCAN+rVV10."}], "notes": ["Where two minima follow each other on the path, the saddle between them wasn't located. They can differ in conformation or in bonding.", "The first search's path had its top at +1.48 eV from the surface before the step in r²SCAN+rVV10, and a saddle at which none of the step's bonds was clearly changing. So the search was repeated from another seed. That gave no path, so this record gives the first.", "No rate is given, since the barrier or the vibrations that were calculated don't support one."], "states": {"about": "All of these are r²SCAN+rVV10's, unless a key names another method. An atom's number is its place in the cell, and a bonded neighbour is any atom within about 1.3 times the sum of the covalent radii, which at a saddle can be a mere contact. Energies count from the surface before the step, with any arriving gas far away. An imaginary wavenumber is from DFT's curvature along a direction that the optimiser's model gave, so its size is a lower limit. Stiff vibrations are the harmonic ones above 1300 cm⁻¹, of the atoms around the reacting bonds alone. A slab's gap and edges are those of the whole thin slab at its k-points, surface states and underside included, so they aren't the material's own. Where a molecule has no bound empty level, its LUMO is a state of its box. The dipole is the whole cell's, and is positive where its positive end is on top.", "in_order": [{"state": "the surface before the step", "is": "a minimum", "energy_eV": 0.0, "lengths_Å": {"H119–O145": 3.05, "Hf126–O116": 3.75, "O116–H119": 0.99, "Hf107–O145": 2.26, "Hf126–O145": 2.08}, "stiff_vibrations_per_cm": [3310], "bonded_neighbours_Å": {"Hf107": "O96 2.03, O83 2.08, O85 2.17, O114 2.18, O116 2.18, O109 2.21, O145 2.26", "O116": "H119 0.99, Hf91 2.11, Hf107 2.18", "H119": "O116 0.99", "Hf126": "O121 1.92, O159 1.96, O131 2.08, O145 2.08, O109 2.16", "O145": "C142 1.48, Hf126 2.08, Hf107 2.26"}, "bader_charges_e": {"Hf107": 2.75, "O116": -1.32, "H119": 0.62, "Hf126": 2.62, "O145": -1.24}, "gap_eV": {"r²SCAN+rVV10": 4.81, "HSE06-D3(BJ)": 5.91}, "band_edges_from_the_vacuum_eV": {"r²SCAN+rVV10": {"highest_filled": -6.03, "lowest_empty": -1.22}, "HSE06-D3(BJ)": {"highest_filled": -6.77, "lowest_empty": -0.85}}, "dipole_e_Å": 0.71}, {"state": "the path's start", "is": "a minimum", "energy_eV": 0.79, "lengths_Å": {"H119–O145": 1.78, "Hf126–O116": 2.93, "O116–H119": 0.98, "Hf107–O145": 4.0, "Hf126–O145": 1.99}, "other_bonds_since_the_reactants": "Hf106–O122 and Hf107–O121 formed, and Hf97–O121 parted"}, {"state": "intermediate 1", "is": "a minimum", "energy_eV": 0.76, "lengths_Å": {"H119–O145": 1.76, "Hf126–O116": 2.9, "O116–H119": 0.98, "Hf107–O145": 4.01, "Hf126–O145": 1.99}, "other_bonds_since_the_reactants": "Hf106–O122 and Hf107–O121 formed, and Hf97–O121 parted"}, {"state": "the saddle", "is": "a saddle", "energy_eV": 1.48, "lengths_Å": {"H119–O145": 0.97, "Hf126–O116": 2.2, "O116–H119": 2.32, "Hf107–O145": 3.98, "Hf126–O145": 2.31}, "angles_deg": {"O116–H119–O145": 106, "Hf107–O145–H119": 39, "Hf126–O145–H119": 88, "H119–O116–Hf126": 66, "O145–Hf126–O116": 75}, "imaginary_wavenumber_per_cm": 118, "stiff_vibrations_per_cm": [1391, 3647], "bonded_neighbours_Å": {"Hf107": "O121 1.97, O96 2.04, O83 2.11, O114 2.14, O85 2.18, O116 2.22, O109 2.60", "O116": "Hf91 2.04, Hf126 2.20, Hf107 2.22", "H119": "O145 0.97", "Hf126": "O121 1.93, O159 1.96, O131 2.14, O109 2.16, O116 2.20, O145 2.31", "O145": "H119 0.97, C142 1.48, Hf126 2.31"}, "bader_charges_e": {"Hf107": 2.68, "O116": -1.37, "H119": 0.61, "Hf126": 2.66, "O145": -1.17}, "gap_eV": {"r²SCAN+rVV10": 4.62, "HSE06-D3(BJ)": 5.6}, "dipole_e_Å": 0.79, "other_bonds_since_the_reactants": "Hf106–O122 and Hf107–O121 formed, and Hf97–O121 parted"}, {"state": "intermediate 2", "is": "a minimum", "energy_eV": 1.27, "lengths_Å": {"H119–O145": 0.97, "Hf126–O116": 2.13, "O116–H119": 3.8, "Hf107–O145": 4.24, "Hf126–O145": 2.28}, "other_bonds_since_the_reactants": "Hf106–O122 and Hf107–O121 formed, and Hf97–O121 and Hf107–O109 parted"}, {"state": "the path's end", "is": "a minimum", "energy_eV": 1.25, "lengths_Å": {"H119–O145": 0.97, "Hf126–O116": 2.11, "O116–H119": 3.71, "Hf107–O145": 4.36, "Hf126–O145": 2.27}, "stiff_vibrations_per_cm": [1308, 3632], "bonded_neighbours_Å": {"Hf107": "O121 1.97, O96 2.04, O83 2.11, O114 2.14, O85 2.17, O116 2.23, O109 2.62", "O116": "Hf91 2.07, Hf126 2.11, Hf107 2.23", "H119": "O145 0.97", "Hf126": "O121 1.92, O159 2.01, O116 2.11, O131 2.14, O109 2.19, O145 2.27", "O145": "H119 0.97, C142 1.48, Hf126 2.27"}, "bader_charges_e": {"Hf107": 2.67, "O116": -1.35, "H119": 0.6, "Hf126": 2.66, "O145": -1.17}, "gap_eV": {"r²SCAN+rVV10": 4.6, "HSE06-D3(BJ)": 5.62}, "dipole_e_Å": 0.76, "other_bonds_since_the_reactants": "Hf106–O122 and Hf107–O121 formed, and Hf97–O121 parted"}, {"state": "the surface after the step", "is": "a minimum", "lengths_Å": {"Hf126–O116": 1.95}, "bonded_neighbours_Å": {"Hf107": "O121 2.03, O96 2.07, O114 2.13, O83 2.13, O85 2.16, O116 2.26, O109 2.40", "O116": "Hf126 1.95, Hf91 2.06, Hf107 2.26", "Hf126": "O121 1.91, O159 1.93, O116 1.95, O131 2.10, O109 2.48"}, "bader_charges_e": {"Hf107": 2.69, "O116": -1.31, "Hf126": 2.58}, "gap_eV": {"r²SCAN+rVV10": 4.66, "HSE06-D3(BJ)": 5.75}, "band_edges_from_the_vacuum_eV": {"r²SCAN+rVV10": {"highest_filled": -6.11, "lowest_empty": -1.44}, "HSE06-D3(BJ)": {"highest_filled": -6.84, "lowest_empty": -1.09}}, "dipole_e_Å": 0.52, "other_bonds_since_the_reactants": "Hf106–O122 and Hf107–O121 formed, and Hf97–O121 parted"}, {"state": "the leaving gas", "is": "a molecule of C₄H₁₀O", "lengths_Å": {"H119–O145": 0.96}, "stiff_vibrations_per_cm": [1331, 3797], "bonded_neighbours_Å": {"H119": "O145 0.96", "O145": "H119 0.96, C142 1.44"}, "bader_charges_e": {"H119": 0.55, "O145": -1.11}, "homo_lumo_gap_eV": {"r²SCAN+rVV10": 6.23, "HSE06-D3(BJ)": 6.82}}]}, "structures": {"about": "Positions in Å of the reacting groups and the atoms that hold them, with the vacuum along +z. The slab is periodic in its plane, so two bonded atoms may be printed a cell apart. The minima and saddles are r²SCAN+rVV10's.", "the path's start": "O83 0.39 9.99 13.63; O85 -2.33 10.90 13.94; Hf91 2.12 9.07 14.45; O96 0.81 12.53 15.17; Hf107 -0.59 11.03 15.24; O109 -1.77 8.84 15.65; O114 -1.69 12.86 15.46; O116 1.11 9.90 16.06; H119 1.24 9.78 17.03; O121 -1.18 10.89 17.11; Hf126 -1.14 9.07 17.74; O131 -0.99 6.97 17.29; C141 1.01 9.69 20.94; C142 1.47 9.98 19.51; C143 1.36 11.47 19.22; C144 2.90 9.49 19.30; O145 0.64 9.25 18.61; H146 1.61 10.24 21.66; H147 -0.04 9.98 21.06; H148 1.09 8.62 21.16; H149 1.68 11.69 18.19; H150 2.00 12.04 19.89; H151 0.33 11.81 19.32; H152 3.59 9.99 19.98; H153 2.96 8.41 19.48; H154 3.23 9.69 18.28; O159 -2.62 9.17 18.97", "the saddle": "O83 0.40 10.05 13.60; O85 -2.34 10.90 13.94; Hf91 2.04 9.09 14.54; O96 0.85 12.53 15.22; Hf107 -0.56 11.06 15.18; O109 -1.76 8.80 15.64; O114 -1.67 12.88 15.41; O116 0.91 9.69 16.13; H119 0.91 10.89 18.12; O121 -1.20 10.93 17.05; Hf126 -0.71 9.12 17.50; O131 -0.65 7.00 17.19; C141 1.77 9.78 20.98; C142 2.10 10.24 19.57; C143 2.60 11.67 19.56; C144 3.09 9.31 18.88; O145 0.82 10.23 18.83; H146 2.67 9.78 21.59; H147 1.03 10.45 21.43; H148 1.36 8.77 20.97; H149 2.81 12.01 18.53; H150 3.52 11.76 20.13; H151 1.86 12.34 20.00; H152 4.05 9.35 19.39; H153 2.74 8.28 18.91; H154 3.23 9.60 17.84; O159 -2.09 9.10 18.90", "the path's end": "O83 0.40 10.04 13.60; O85 -2.34 10.91 13.94; Hf91 2.05 9.09 14.53; O96 0.85 12.53 15.21; Hf107 -0.57 11.07 15.17; O109 -1.75 8.77 15.61; O114 -1.66 12.88 15.41; O116 0.92 9.72 16.15; H119 0.12 9.90 19.76; O121 -1.31 10.87 16.99; Hf126 -0.63 9.13 17.46; O131 -0.67 7.01 17.22; C141 2.14 10.81 20.81; C142 1.89 10.76 19.31; C143 1.43 12.10 18.76; C144 3.10 10.24 18.56; O145 0.81 9.77 19.10; H146 2.96 11.50 21.02; H147 1.25 11.17 21.34; H148 2.40 9.83 21.19; H149 1.21 12.02 17.70; H150 2.22 12.85 18.90; H151 0.53 12.44 19.27; H152 3.92 10.95 18.66; H153 3.42 9.27 18.96; H154 2.87 10.12 17.50; O159 -1.76 9.21 19.12"}, "notes_on_the_results": {"doubts": ["The path's start lies 0.79 eV above the surface before the step. No path up to it was converged, so a higher saddle may lie there.", "By the surface after the step, Hf106–O122 formed too. The equation doesn't show that, and the energies include it.", "Another proposed path, which might be lower, came to nothing in DFT. The path has a hump, at which no saddle was found.", "At the saddle none of the step's own bonds is clearly forming or breaking: each is either well beyond a bond's length or little changed by the unstable mode, in which H119 moves most. So it's either a very loose saddle or that of another motion on the way, such as a group's turning. Values that rest on it are this path's, and a better path may lie lower.", "The step draws O121 and O116, which are to hold Hf126, from 5.1 to 2.7 Å apart. Its energies include any strain of that, and may be far lower at a closer pair."]}, "run_times": ["search for the lowest product with the learned potential PET-MAD and D3(BJ), 2 runs (168 to 183 atoms): 749 to 1,115 s each on 16 vCPUs (AMD EPYC).", "first guesses at the step's saddles with the learned potential PET-MAD and D3(BJ), 3 runs (168 to 183 atoms): 648 to 1,073 s each on 16 vCPUs (AMD EPYC, Intel Xeon).", "relaxations with a learned potential, and not DFT, 2 runs (153 to 168 atoms): 21 to 37 s each on one shared H100.", "checks of the proposed structures with the learned potential PET-MAD and D3(BJ), 4 runs (168 to 183 atoms): 153 to 364 s each on 8 vCPUs (AMD EPYC, Intel Xeon).", "r²SCAN+rVV10 relaxation in our DFT code, with the learned potential PET-MAD choosing the steps, 11 runs (126 to 168 atoms): 46 to 791 s each on 16 vCPUs (AMD EPYC, Intel Xeon).", "r²SCAN+rVV10 single point in our DFT code, with a search for lower electronic states, 18 runs (126 to 168 atoms): 105 to 602 s each on 16 vCPUs (AMD EPYC, Intel Xeon).", "r²SCAN+rVV10 relaxation of a molecule in our DFT code, with the learned potential PET-MAD choosing the steps (57 atoms): 217 s on 16 vCPUs (AMD EPYC).", "r²SCAN+rVV10 single point of a molecule in our DFT code, with a search for lower electronic states (57 atoms): 122 s on 16 vCPUs (AMD EPYC).", "search for the step's paths with the learned potential PET-MAD and D3(BJ), 2 runs (168 atoms): 6,281 to 7,906 s each on 16 vCPUs (AMD EPYC, Intel Xeon).", "searches for saddles and their ends with a learned potential, and not DFT, 6 runs (168 atoms): 19 to 354 s each on one shared H100.", "turning groups about their bonds, with no energies, 2 runs: 3 to 4 s each on 4 vCPUs (AMD EPYC, Intel Xeon).", "r²SCAN+rVV10 search for saddles and their ends in our DFT code, with the learned potential PET-MAD choosing the steps, 2 runs (168 atoms): 18,399 to 44,141 s each on 16 vCPUs (AMD EPYC, Intel Xeon).", "r²SCAN+rVV10 relaxation of a molecule in our DFT code, with the learned potential PET-MAD choosing the steps, 3 runs (15 atoms): 22 to 31 s each on 8 vCPUs (AMD EPYC, Intel Xeon).", "r²SCAN+rVV10 single point of a molecule in our DFT code, with a search for lower electronic states, 3 runs (15 atoms): 20 to 34 s each on 8 vCPUs (AMD EPYC, AMD EPYC 9755).", "rev-vdW-DF2 single point in our DFT code, with a search for lower electronic states, 3 runs (153 to 168 atoms): 105 to 130 s each on 16 vCPUs (AMD EPYC, Intel Xeon).", "RPBE single point in our DFT code, with a search for lower electronic states, 3 runs (153 to 168 atoms): 83 to 113 s each on 16 vCPUs (AMD EPYC, Intel Xeon).", "HSE06-D3(BJ) single point in our DFT code, with a search for lower electronic states, 2 runs (153 to 168 atoms): 621 to 706 s each on 16 vCPUs (AMD EPYC).", "ωB97M-V single point in our DFT code, with a search for lower electronic states, 2 runs (153 to 168 atoms): 2,716 to 2,970 s each on 16 vCPUs (AMD EPYC).", "rev-vdW-DF2 single point of a molecule in our DFT code, with a search for lower electronic states (15 atoms): 18 s on 8 vCPUs (AMD EPYC).", "RPBE single point of a molecule in our DFT code, with a search for lower electronic states (15 atoms): 9 s on 8 vCPUs (AMD EPYC).", "HSE06-D3(BJ) single point of a molecule in our DFT code, with a search for lower electronic states (15 atoms): 21 s on 8 vCPUs (AMD EPYC).", "ωB97M-V single point of a molecule in our DFT code, with a search for lower electronic states (15 atoms): 59 s on 8 vCPUs (AMD EPYC).", "rev-vdW-DF2 single points on 3 structures in our DFT code, with a search for lower electronic states (168 atoms): 285 s on 16 vCPUs (Intel Xeon).", "RPBE single points on 3 structures in our DFT code, with a search for lower electronic states (168 atoms): 158 s on 16 vCPUs (AMD EPYC).", "HSE06-D3(BJ) single points on 3 structures in our DFT code, with a search for lower electronic states (168 atoms): 4,604 s on 16 vCPUs (Intel Xeon).", "ωB97M-V single points on 3 structures in our DFT code, with a search for lower electronic states (168 atoms): 10,095 s on 16 vCPUs (Intel Xeon 6975P-C).", "r²SCAN+rVV10 force constants by finite differences in our DFT code, 6 runs (153 to 168 atoms): 1,140 to 2,052 s each on 16 vCPUs (AMD EPYC, AMD EPYC 9755, Intel Xeon, Intel Xeon 6975P-C).", "r²SCAN+rVV10 force constants by finite differences in our DFT code (15 atoms): 60 s on 8 vCPUs (AMD EPYC).", "HSE06-D3(BJ) single point in our DFT code, with a search for lower electronic states (153 atoms): 27 s on one H100.", "ωB97M-V single point in our DFT code, with a search for lower electronic states (153 atoms): 64 s on one H100."]}